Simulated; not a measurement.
{"formula": "K4HgF6", "space_group": "R-3c", "property": "orbital make-up of the electronic states", "method": {"name": "r²SCAN, with Löwdin's projections of the states", "program": "our DFT code", "known_error": "In our tests on 61 crystals, our DFT code and VASP agreed within 0.05 eV on a centre and 1 point on a share nine times in ten, but another choice of orbitals often changes a share by 10 to 60% of itself, and typically moves a centre by 0.1 eV, or by 0.3 for an early metal's d and 0.7 for a metal's p."}, "notes": ["Our DFT code projects the states on free atoms' orbitals, made orthogonal by Löwdin's method, and our own script averages over energy, so counts and shares are approximate.", "A shell's centre is the mean energy of the middle 80% of its filled states, over all its element's atoms, and its marks are the means around their 10% and 90% points. Its count includes its share of the bonds, so a formally empty shell has one too.", "What a shell has below the lowest energy that is counted, as in the 2s bands of N, O and F, is left out, so its count can be short.", "Energies are from the valence-band top, and states are counted down to −12 eV, or −17 for K 3p and Hg 5d. A shell may have gaps between its marks, so its centre is a mean and needn't be a level. Weight in a distant band can pull a mark far out, and the centre too.", "The shares of the highest filled and the lowest empty state are means over any states that are degenerate with them. Those within 0.3 eV can differ, since a flatter band nearby can outweigh that state.", "These states are calculated without spin–orbit coupling, which would split Hg 5d.", "The remaining notes are on the crystal's structure and ground state.", "The gap of a halide in r²SCAN is typically 25 to 35% too narrow, by our tests."], "caution": "Some of these results are doubtful; see the notes after them.", "structure": {"cell": {"a": 10.325, "c": 12.816}, "sites": [["K", "6a", 0, 0, 0.25], ["K", "18e", 0.3668, 0, 0.25], ["Hg", "6b", 0, 0, 0], ["F", "36f", 0.0284, 0.1927, 0.3943]], "relaxed_in": "r²SCAN", "starting_structure": "a calculated one from the Alexandria database"}, "values": {"filled_shells": {"K 3p": {"electrons_per_atom": 6.0, "centre_eV": -10.75, "lower_mark_eV": -10.9, "upper_mark_eV": -10.6}, "Hg 5d": {"electrons_per_atom": 9.9, "centre_eV": -3.94, "lower_mark_eV": -4.7, "upper_mark_eV": -0.6}, "F 2p": {"electrons_per_atom": 5.8, "centre_eV": -1.67, "lower_mark_eV": -3.2, "upper_mark_eV": -0.8}}, "shares_within_0.3_eV_of_the_valence_band_top_percent": {"F 2p": 70, "Hg 5d": 28, "the rest": 2}, "shares_within_0.3_eV_of_the_conduction_band_bottom_percent": {"F 2p": 20, "the rest": 80}, "shares_of_the_highest_filled_state_percent": {"F 2p": 71, "Hg 5d": 28, "the rest": 1}, "shares_of_the_lowest_empty_state_percent": {"F 2p": 17, "the rest": 83}}, "ground_state": {"method": "r²SCAN", "program": "our DFT code", "energy_above_hull_meV_per_atom": 11, "magnetic_order": "none"}, "notes_on_the_results": {"notes": ["The highest energy at which K 3p holds most of the states is −10.60 eV, and the next band begins 5.85 eV above that.", "The rest of the states lies in shells that aren't named, such as most elements' outer s, or in no orbital, as between the atoms. At the conduction-band bottom it is so large that the named shells are a poor description. Most metals' empty p shells aren't projected on, so their neighbours' counts and shares take in part of that weight."]}, "run_times": {"this_property": ["Our DFT code, r²SCAN single point with density of states (22 atoms, 4×4×4 k-mesh, 8×8×8 k-mesh for the density of states): 25 s on 16 vCPUs (Intel Xeon)."]}}